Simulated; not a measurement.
{"formula": "NaTl3Np2S6", "space_group": "C2/m", "property": "magnetic ground state among collinear orders", "method": {"name": "r²SCAN+rVV10", "program": "dft", "known_error": "On compounds of Ce, Yb and the actinides in our tests, it told rightly whether a magnet has a net moment or is an antiferromagnet in 29 of 41, and gave moments to 30 of 43 that have no magnetic order."}, "notes": ["The moments are spins alone, and a site's is that within a sphere whose radius is about 0.4 of its atom's shortest bond.", "A label such as S2 counts that element's sites, in the structure's order.", "The values with spin–orbit coupling rest on a further run, with no atom moved and the spins started along c. All the others leave it out. A small change in an actinide's spin doesn't show that the coupling matters little.", "A partly filled 5f shell has several states in r²SCAN, and a calculation can end in one that is up to 0.1 eV per atom above the lowest, with another gap and another ranking of the magnetic orders.", "The moments on neptunium are the spins alone, without the orbital moment, which opposes the spin and is usually as large or larger. The real moments on neptunium, and their order, may be quite different, or they may vanish.", "The fillings of the 5f orbitals in these states weren't compared, so some of the difference between them may not be a coupling of the spins.", "r²SCAN puts the filled 5f levels of neptunium too high and the empty ones too low, so the real gap may be much wider than r²SCAN's.", "With spin–orbit coupling a gap in r²SCAN+rVV10 is usually too narrow, so it needn't be nearer the real one than the gap without."], "caution": "Some of these results are doubtful; see the notes after them.", "structure": {"cell": {"a": 18.795, "b": 4.055, "c": 8.713, "beta": 109.53}, "sites": [["Na", "2a", 0, 0, 0], ["Tl", "2c", 0, 0, 0.5], ["Tl", "4i", 0.3466, 0, 0.1727], ["Np", "4i", 0.3344, 0, 0.6798], ["S", "4i", 0.169, 0, 0.1145], ["S", "4i", 0.179, 0, 0.5454], ["S", "4i", 0.4772, 0, 0.7569]], "relaxed_in": "r²SCAN+rVV10", "starting_structure": "a calculated one from the Alexandria database"}, "values": {"magnetic_order": "antiferromagnetic", "kind_of_order_is_decided_in_this_method": true, "net_moment_μB_per_formula_unit": 0.0, "site_moments_μB": {"Np": [2.87, -2.87], "S2": [0.03, -0.03], "S3": [0.06, -0.06]}, "with_spin_orbit": {"sizes_of_spin_moments_μB": {"Np": 2.69}}, "without_it_on_the_same_k_points": {"sizes_of_spin_moments_μB": {"Np": 2.87}}, "list_of_orders": [{"order": "the ground state's order (spins opposed in all of the Np–Np pairs at 4.05 Å, half at 4.12 Å and none at 6.80 Å)", "energy_meV_per_magnetic_atom": -108}, {"order": "spins opposed in all of the Np–Np pairs at 4.05 Å, half at 4.12 Å and all at 6.80 Å", "energy_meV_per_magnetic_atom": -107}, {"order": "spins opposed in half of the Np–Np pairs at 4.05 Å, 3/4 at 4.12 Å and none at 6.80 Å", "energy_meV_per_magnetic_atom": -107}, {"order": "spins opposed in half of the Np–Np pairs at 4.05 Å, 3/4 at 4.12 Å and all at 6.80 Å", "energy_meV_per_magnetic_atom": -107}, {"order": "parallel spins", "energy_meV_per_magnetic_atom": 0}]}, "ground_state": {"method": "r²SCAN+rVV10", "program": "dft", "energy_above_hull_meV_per_atom": 41}, "notes_on_the_results": {"notes": ["By their coarse meshes of k-points, the list's energies can be several meV off.", "Spins are opposed in all of the Np–Np pairs at 4.06 Å and in half at 4.17 Å. The spins form (110) layers 1.3 to 2.6 Å apart, two up and two down.", "This is the lowest state found from 13 collinear starts. The list's distances and energies, per Np, are from rougher runs with fewer k-points, on the structure relaxed from parallel spins. With the two compared states relaxed and with the full k-points, this state lies 115 meV per Np below parallel spins. The list leaves out further states, from −107 up. In the list, the state at 0 is a metal."]}}